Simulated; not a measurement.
{"material": "amorphous SiO₂/largely crystalline HfO₂ with an oxide layer of 50% Ca and 50% Nb, at 3.6×10¹⁴ cations/cm²", "family": "thinner and thicker dipole layers between amorphous silica and largely crystalline hafnia", "design": {"dopant": "Ca", "codopant": "Nb", "share": 50, "cations": 4}, "added_cations_1e14_per_cm2": {"Ca": 1.81, "Nb": 1.81}, "method": "Learned potentials made this structure. NEP89 quenched the two films, and PET-MAD relaxed them, and then, with every mass set to 25 u, melted the middle of the stack at 5000 K, held it at 3200 K for 4.5 ps, cooled it to 1400 K in 9 ps and then to 100 K, and relaxed it. r²SCAN at 500 eV (PAW, Γ point, dipole correction) then relaxed it for up to 12 steps, towards 0.12 eV/Å. Atoms tagged 0 stayed where the potentials put them, and those tagged 2 moved as one body. The undoped stacks' and crystalline oxides' values were calculated beforehand in the DFT code, with the same PAW files. A threshold shift is the vacuum step of a blank, which is the same stack with a layer of HfO₂, less this stack's. The blank's layer has as many cations as this one. What HSE06 adds to the blank is taken from a blank with eight. No cell was tested for whether bonds still join the silica to the hafnia.", "check_against_measurements": "At this dose the method failed its check. With La, Al and Y, mean shifts from the blank were 0.165 V off, where predicting no shift gives 0.166, though the three came out in the measured order. From the stack with no layer, which wasn't the check's zero, they were 0.05 V off. The measured values were interpolated or scaled from other doses, and the other elements and quantities are unchecked at this one. No measured shift was compared for Ca. No measured shift was compared for Nb.", "limits": "There is no silicon channel, gate metal or fixed charge, and the layer was put at the interface by hand. The potentials have no explicit long-range electrostatics. PET-MAD's energies favour large dipoles more than r²SCAN's do, so it probably exaggerates differences between layers. The slab's free faces can set its gap. The melt's height is fixed by an assumed volume for each oxide, which the added thickness mostly repeats.", "note": "This is one small glass. Its step scatters from glass to glass by 0.6 to 1.2 V, depending on the layer, so only the mean of many is a prediction. A state's shares are as the DFT code divides it among the atoms, and another division would give other shares.", "zero_of_the_shifts": "The blank only adds HfO₂ to HfO₂, which should shift nothing, yet its vacuum step lies 0.21 ± 0.05 V from that of the stack with no layer, for an unknown cause. So the zero of these shifts is unsure by about that much, and those from the blank were mostly more negative than the measured ones.", "threshold_shift_of_all_cells_V": {"mean": -0.224, "standard_error": 0.067, "cells": 128, "mean_from_the_stack_with_no_layer": -0.011}, "r2SCAN": {"vacuum_step_hafnia_less_silica_eV": -0.845, "slab_gap_eV": 3.349, "highest_filled_state_shares": {"Si": 0.0, "O": 0.96, "Hf": 0.04, "Nb": 0.0, "Ca": 0.0}, "lowest_empty_state_shares": {"Si": 0.02, "O": 0.33, "Hf": 0.04, "Nb": 0.61, "Ca": 0.01}, "threshold_shift_V": -0.317, "largest_force_left_eV_per_angstrom": 0.079, "dopants": {"Ca": {"effective_coordination_number": 4.92, "oxygen_bond_angstrom": 2.402, "share_of_its_oxygens_on_Si": 0.42, "share_of_its_oxygens_on_Hf": 0.67}, "Nb": {"effective_coordination_number": 4.65, "oxygen_bond_angstrom": 1.918, "share_of_its_oxygens_on_Si": 0.4, "share_of_its_oxygens_on_Hf": 0.5}}, "Si_O_Si_bridges": 41, "oxygens_on_one_Si": 14, "O_O_bonds": 0}, "structure_from_the_learned_potentials": {"cell_angstrom": [10.5, 10.5, 28.0], "elements": "Si Si O O Si O O Si O Si Si Si O O O O Si Si O O O O Si O O O O O Si O Si O O O O O Si O Si O Si O O O O O O O O O Si O Si Si Si Si O Si O O O O O Si Si O O O O O O Si O Hf O Hf O O O O O O O O O Hf O Hf Hf O O O O O O Hf Hf O Hf Hf O O O O O O Hf Hf O Hf Hf Hf O O Hf O Hf O O Hf O Hf O O Hf Hf O Hf O O O O O O Hf O O O O Hf O Hf O O O Nb Nb Ca Ca O O O O O O", "tags": "01100001000110100010110101011010010101101011100000010111000111101101010122212111112121121221121211112112222111212221222222221211222111221122111111111111111", "positions_angstrom": [[4.136, 7.156, 6.37], [7.288, 0.01, 11.431], [7.356, 1.432, 10.558], [8.192, 3.64, 8.689], [0.783, 10.255, 6.022], [3.46, 0.611, 9.054], [5.888, 6.121, 8.589], [2.614, 6.517, 10.575], [10.328, 5.417, 7.967], [1.398, 2.364, 6.516], [1.23, 7.497, 5.941], [8.075, 5.157, 12.111], [7.923, 9.162, 10.717], [1.045, 3.868, 6.092], [2.593, 2.617, 10.145], [9.166, 0.664, 8.887], [3.33, 0.616, 7.447], [4.938, 7.411, 8.986], [2.622, 6.128, 12.167], [4.761, 0.127, 6.908], [4.214, 4.981, 14.0], [6.971, 0.729, 15.245], [5.347, 4.935, 7.567], [1.979, 3.883, 13.392], [4.253, 4.158, 8.476], [6.804, 5.615, 12.97], [7.31, 9.97, 7.123], [1.245, 7.138, 10.026], [9.008, 7.94, 10.792], [4.71, 5.647, 6.251], [8.192, 2.842, 10.167], [0.608, 2.029, 7.897], [0.932, 1.259, 5.387], [1.013, 0.593, 10.099], [3.703, 7.352, 7.929], [2.463, 5.144, 9.756], [5.804, 9.42, 7.192], [4.103, 4.109, 11.441], [7.599, 4.534, 16.148], [8.168, 1.87, 6.742], [10.461, 1.52, 9.305], [9.794, 10.191, 6.619], [5.9, 1.931, 17.445], [8.136, 0.152, 12.792], [2.111, 8.698, 13.192], [0.265, 6.257, 5.498], [1.03, 7.616, 7.571], [5.348, 8.243, 6.123], [2.071, 10.156, 7.041], [5.714, 8.797, 8.695], [7.937, 3.423, 7.115], [9.812, 2.589, 10.343], [8.584, 0.428, 7.366], [2.557, 1.009, 10.313], [3.482, 3.926, 9.902], [0.558, 8.217, 13.191], [6.418, 3.913, 6.938], [10.377, 4.962, 6.405], [2.784, 7.264, 5.514], [4.063, 7.32, 10.384], [10.24, 8.334, 11.802], [8.456, 6.52, 11.313], [4.098, 4.07, 16.576], [0.256, 6.779, 8.736], [3.223, 4.701, 12.702], [6.378, 4.233, 15.12], [2.973, 2.084, 6.817], [9.454, 7.603, 9.259], [0.846, 8.879, 5.171], [7.583, 3.965, 11.127], [8.918, 4.305, 6.16], [4.792, 3.865, 15.15], [3.576, 0.452, 22.765], [10.196, 7.45, 21.301], [6.062, 2.2, 21.001], [8.137, 5.576, 18.88], [6.06, 5.7, 21.008], [3.461, 1.203, 16.708], [6.795, 5.386, 17.306], [4.877, 6.666, 16.02], [9.146, 6.676, 17.446], [9.368, 4.522, 12.876], [0.811, 9.198, 21.009], [0.351, 2.643, 15.296], [0.808, 5.701, 21.015], [0.17, 4.432, 14.343], [4.089, 10.398, 14.337], [2.283, 2.201, 22.393], [5.711, 9.238, 18.707], [8.824, 3.949, 22.77], [8.785, 2.206, 20.806], [5.718, 10.106, 11.878], [0.83, 7.677, 16.532], [3.538, 2.207, 20.809], [7.478, 10.377, 18.728], [10.196, 3.95, 21.298], [3.809, 2.287, 18.488], [4.879, 7.429, 19.069], [0.167, 3.066, 17.36], [7.771, 2.033, 18.559], [6.061, 9.199, 21.006], [0.436, 6.71, 13.983], [8.662, 5.412, 15.259], [3.536, 9.198, 20.813], [3.574, 3.95, 22.768], [8.782, 5.699, 20.813], [2.282, 5.699, 22.398], [8.846, 8.792, 18.497], [0.602, 4.996, 16.296], [5.992, 6.734, 14.34], [2.282, 9.198, 22.396], [8.231, 9.884, 14.601], [8.825, 0.453, 22.76], [8.823, 7.45, 22.771], [7.531, 9.198, 22.394], [2.71, 6.221, 17.749], [10.199, 0.45, 21.293], [6.383, 3.949, 22.819], [3.533, 5.699, 20.811], [7.533, 2.201, 22.39], [3.573, 7.449, 22.766], [4.949, 0.451, 21.295], [6.386, 0.452, 22.819], [1.133, 3.948, 22.825], [0.772, 6.256, 17.997], [7.531, 5.699, 22.396], [5.35, 9.577, 16.783], [4.598, 5.719, 17.896], [1.136, 0.451, 22.819], [1.133, 7.452, 22.829], [6.383, 7.45, 22.822], [7.55, 8.008, 14.554], [9.676, 1.56, 18.255], [7.369, 7.659, 18.952], [4.945, 3.95, 21.294], [8.785, 9.196, 20.811], [4.657, 4.011, 19.112], [4.591, 2.369, 14.625], [0.811, 2.202, 21.006], [4.946, 7.448, 21.295], [8.377, 3.29, 16.834], [9.588, 7.342, 15.607], [10.114, 4.582, 18.793], [7.452, 3.805, 19.318], [4.72, 7.863, 13.359], [5.243, 0.817, 16.049], [4.077, 9.558, 12.765], [2.402, 1.724, 14.702], [2.715, 7.118, 15.423], [10.398, 7.65, 19.258], [1.904, 2.78, 18.193], [8.873, 9.144, 16.513], [4.708, 0.438, 19.213], [10.156, 9.066, 14.286], [3.057, 0.385, 11.701]]}, "structure_after_r2SCAN": {"cell_angstrom": [10.5, 10.5, 28.0], "elements": "Si Si O O Si O O Si O Si Si Si O O O O Si Si O O O O Si O O O O O Si O Si O O O O O Si O Si O Si O O O O O O O O O Si O Si Si Si Si O Si O O O O O Si Si O O O O O O Si O Hf O Hf O O O O O O O O O Hf O Hf Hf O O O O O O Hf Hf O Hf Hf O O O O O O Hf Hf O Hf Hf Hf O O Hf O Hf O O Hf O Hf O O Hf Hf O Hf O O O O O O Hf O O O O Hf O Hf O O O Nb Nb Ca Ca O O O O O O", "tags": "01100001000110100010110101011010010101101011100000010111000111101101010122212111112121121221121211112112222111212221222222221211222111221122111111111111111", "positions_angstrom": [[4.136, 7.156, 6.37], [7.39, 0.212, 11.364], [7.352, 1.624, 10.484], [8.192, 3.64, 8.689], [0.783, 10.255, 6.022], [3.46, 0.611, 9.054], [5.888, 6.121, 8.589], [2.616, 6.632, 10.55], [10.328, 5.417, 7.967], [1.398, 2.364, 6.516], [1.23, 7.497, 5.941], [8.222, 5.403, 12.126], [7.957, 9.304, 10.686], [1.045, 3.868, 6.092], [2.598, 2.73, 10.085], [9.166, 0.664, 8.887], [3.33, 0.616, 7.447], [4.938, 7.411, 8.986], [2.64, 6.341, 12.145], [4.761, 0.127, 6.908], [4.351, 5.444, 13.946], [7.146, 1.348, 14.96], [5.347, 4.935, 7.567], [2.126, 4.216, 13.486], [4.253, 4.158, 8.476], [6.929, 6.007, 12.861], [7.31, 9.97, 7.123], [1.207, 7.173, 10.031], [9.13, 8.155, 10.724], [4.71, 5.647, 6.251], [8.245, 2.992, 10.196], [0.608, 2.029, 7.897], [0.932, 1.259, 5.387], [1.037, 0.666, 10.115], [3.703, 7.352, 7.929], [2.494, 5.252, 9.738], [5.804, 9.42, 7.192], [4.116, 4.275, 11.452], [7.794, 5.208, 16.136], [8.168, 1.87, 6.742], [10.452, 1.54, 9.306], [9.794, 10.191, 6.619], [6.244, 2.679, 17.266], [8.367, 0.469, 12.605], [2.253, 9.056, 13.089], [0.265, 6.257, 5.498], [1.03, 7.616, 7.571], [5.348, 8.243, 6.123], [2.071, 10.156, 7.041], [5.714, 8.797, 8.695], [7.937, 3.423, 7.115], [9.85, 2.651, 10.322], [8.584, 0.428, 7.366], [2.572, 1.133, 10.277], [3.498, 4.031, 9.918], [0.68, 8.643, 13.047], [6.418, 3.913, 6.938], [10.377, 4.962, 6.405], [2.784, 7.264, 5.514], [4.073, 7.392, 10.366], [10.377, 8.709, 11.645], [8.768, 6.713, 11.342], [4.316, 4.654, 16.583], [0.256, 6.779, 8.736], [3.338, 4.986, 12.721], [6.556, 4.87, 15.125], [2.973, 2.084, 6.817], [9.478, 7.708, 9.185], [0.846, 8.879, 5.171], [7.758, 4.182, 11.149], [8.918, 4.305, 6.16], [4.978, 4.437, 15.142], [3.907, 1.36, 22.645], [10.527, 8.358, 21.181], [6.393, 3.109, 20.881], [8.35, 6.42, 18.83], [6.391, 6.608, 20.888], [3.758, 1.839, 16.686], [7.028, 6.154, 17.232], [5.058, 7.228, 15.896], [9.414, 7.359, 17.381], [9.453, 4.761, 12.979], [1.142, 10.106, 20.889], [0.543, 3.211, 15.413], [1.14, 6.609, 20.894], [0.319, 4.93, 14.378], [4.213, 10.88, 14.327], [2.614, 3.109, 22.273], [6.01, 10.067, 18.626], [9.156, 4.857, 22.65], [9.117, 3.114, 20.686], [5.847, 10.399, 11.892], [1.074, 8.302, 16.353], [3.87, 3.115, 20.689], [7.763, 11.205, 18.604], [10.527, 4.858, 21.178], [4.132, 3.121, 18.34], [5.177, 8.245, 18.94], [0.438, 3.786, 17.409], [8.047, 2.846, 18.573], [6.392, 10.107, 20.886], [0.534, 7.171, 13.873], [8.836, 6.041, 15.197], [3.868, 10.106, 20.692], [3.905, 4.858, 22.648], [9.114, 6.607, 20.693], [2.613, 6.607, 22.278], [9.146, 9.675, 18.383], [0.791, 5.645, 16.267], [6.21, 7.201, 14.25], [2.613, 10.107, 22.276], [8.394, 10.423, 14.488], [9.156, 1.361, 22.64], [9.154, 8.358, 22.651], [7.862, 10.106, 22.274], [2.938, 6.92, 17.655], [10.53, 1.358, 21.173], [6.715, 4.857, 22.699], [3.864, 6.607, 20.691], [7.864, 3.109, 22.27], [3.904, 8.357, 22.646], [5.28, 1.359, 21.175], [6.717, 1.36, 22.699], [1.464, 4.856, 22.705], [1.006, 7.015, 17.935], [7.862, 6.607, 22.276], [5.692, 10.265, 16.702], [4.838, 6.527, 17.837], [1.467, 1.359, 22.699], [1.464, 8.36, 22.709], [6.714, 8.359, 22.702], [7.684, 8.56, 14.487], [9.955, 2.277, 18.326], [7.674, 8.531, 18.85], [5.276, 4.858, 21.174], [9.116, 10.104, 20.691], [4.974, 4.85, 19.018], [4.793, 2.946, 14.585], [1.142, 3.11, 20.886], [5.277, 8.356, 21.175], [8.621, 4.012, 16.852], [9.804, 7.942, 15.514], [10.407, 5.337, 18.812], [7.695, 4.653, 19.263], [4.809, 8.244, 13.347], [5.535, 1.504, 15.972], [4.191, 9.961, 12.795], [2.563, 2.218, 14.801], [2.918, 7.651, 15.226], [10.71, 8.537, 19.106], [2.202, 3.505, 18.132], [9.14, 9.834, 16.371], [5.068, 1.323, 19.1], [10.311, 9.559, 14.104], [3.161, 0.679, 11.682]]}, "run_times": ["melt and quench of 2 cells with the learned potential PET-MAD, 64 runs (155 atoms): 2,238 to 5,243 s each on 4 vCPUs (AMD EPYC, Intel Xeon).", "r²SCAN relaxation, 128 runs (155 atoms): 98 to 640 s each on 16 vCPUs (AMD EPYC, Intel Xeon).", "HSE06 single point, 4 runs (155 atoms): 400 to 647 s each on 16 vCPUs (AMD EPYC)."]}